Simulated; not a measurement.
{"formula": "BeI2", "space_group": "I4_1/acd", "property": "relaxed structure and ground state", "method": {"name": "rVV10", "program": "VASP 6.6.1", "in_general": "The crystal is relaxed with density functional theory in VASP, a plane-wave PAW code, using rVV10, a nonlocal van der Waals functional, with spin. DFT starts from a learned potential's guess (PET-MAD or PET-OMat) where that lies near the starting structure, and from the starting structure too where the guess goes far. A few collinear magnetic orders are tried wherever a moment survives, and the relaxation keeps the starting symmetry unless such an order lowers it. All this is at 0 K, for perfectly ordered crystals, without zero-point energy, spin–orbit coupling or a Hubbard U. VASP gives the energies, forces and stresses, and our own optimiser moves the atoms and the cell, with the stress corrected for the finite cutoff.", "caveats": ["Spin–orbit coupling, which is left out, may narrow this gap. In our tests on 207 iodides, pooled over methods from PBE and r²SCAN to hybrids and G₀W₀, it took 0.2 eV off the gap in the median, and up to 0.5."]}, "values": {"volume_Å3_per_atom": 33.2, "density_g_per_cm3": 4.38, "formation_energy_eV_per_atom": -0.521, "band_gap_eV": 3.77, "least_direct_gap_eV": 3.77, "magnetic_order": "none"}, "structure": {"origin_choice": 2, "cell": {"a": 12.173, "c": 21.506}, "sites": [["Be", "32g", 0.0984, 0.1258, 0.3117], ["I", "16d", 0, 0.25, 0.0077], ["I", "16e", 0.2119, 0, 0.25], ["I", "32g", 0.0244, 0.0168, 0.8757]], "relaxed_in": "rVV10", "starting_structure": "a measured one from the Crystallography Open Database", "before_relaxation": {"space_group": "I4_1/acd", "origin_choice": 2, "cell": {"a": 12.19, "c": 21.325}, "sites": [["Be", "32g", 0.094, 0.127, 0.3118], ["I", "16d", 0, 0.25, 0.0073], ["I", "16e", 0.2057, 0, 0.25], ["I", "32g", 0.0277, 0.0202, 0.8757]]}}, "measured": ["Measured at an unlisted temperature: a = 12.190 Å and c = 21.325 Å (Zhurnal Neorganicheskoi Khimii 45, 1619, 2000; COD 1526855). The relaxed volume is 0.6% larger. In the measured cell, the relaxed fractional coordinates put every atom within 0.08 Å of its measured place."], "notes_on_the_results": {"notes": ["Relaxed BeI₂: space group I4_1/acd, 48 atoms in the primitive cell, 33.20 Å³ per atom, 4.38 g/cm³", "Neighbours: Be has 4 I (1 at 2.43, 1 at 2.44 and 2 at 2.45 Å) [BeI₄ tetrahedron, angles 103 to 113°]. I1 has 2 Be at 2.44 Å (105° apart). I2 has 2 Be at 2.45 Å (111° apart). I3 has 2 Be at 2.43 and 2.45 Å (105° apart). The shortest Be–Be distance is 3.85 Å.", "Formation energy: −0.521 eV per atom, from hcp Be (space group P6_3/mmc) and solid I₂ (space group Cmce).", "Magnetism: no moments survive from a start with parallel spins.", "Band gap (rVV10): 3.77 eV, direct, at Γ. The valence bands are as high at a point near k = (0.08, 0.08, 0.29), to within 0.01 eV. Spin–orbit coupling, which is left out, may narrow this gap. In our tests on 207 iodides, pooled over methods from PBE and r²SCAN to hybrids and G₀W₀, it took 0.2 eV off the gap in the median, and up to 0.5. Here k is in the reciprocal axes of the conventional cell."]}, "run_times": {"this_calculation": ["The learned potential PET-MAD, first guess at the structure, which DFT may not use (48 atoms): 15 s on 4 vCPUs (AMD EPYC).", "VASP, rVV10 single point, 2 runs (48 atoms): 4.2 min (16 k-points) and 5.0 min (4 k-points, spin-polarised, light settings) on 32 vCPUs (AMD EPYC).", "The learned potential PET-OMat, finite-difference Hessian to precondition DFT's relaxation (48 atoms): 10 s on 4 vCPUs (AMD EPYC).", "VASP, rVV10 relaxation (48 atoms, 4 k-points, 5 steps): 25 min on 32 vCPUs (AMD EPYC).", "VASP, rVV10 single point with band energies (48 atoms, 2×2×2 k-mesh, bands at 24 k-points): 13 min on 32 vCPUs (AMD EPYC).", "Together these used 25 vCPU-hours."]}}